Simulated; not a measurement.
{"formula": "KNpSnCl6", "space_group": "P-31c", "property": "magnetic ground state among collinear orders", "method": {"name": "r²SCAN+U (U = 1 eV on Np)", "program": "dft", "known_error": "Our tests don't give its error for the magnetic order of a compound of Np or Pu, and it can choose the wrong order, or give one to a crystal that really has none."}, "notes": ["The moments are spins alone, and a site's is that within a sphere whose radius is about 0.4 of its atom's shortest bond.", "The values with spin–orbit coupling rest on a further run, with no atom moved and the spins started along c. All the others leave it out. A small change in an actinide's spin doesn't show that the coupling matters little.", "The moments on neptunium are the spins alone, without the orbital moment, which opposes the spin and is usually as large or larger. The real moments on neptunium, and their order, may be quite different, or they may vanish.", "With spin–orbit coupling a gap in r²SCAN+U is usually too narrow, so it needn't be nearer the real one than the gap without."], "caution": "Some of these results are doubtful; see the notes after them.", "structure": {"cell": {"a": 7.397, "c": 12.854}, "sites": [["K", "2b", 0, 0, 0], ["Np", "2c", "1/3", "2/3", 0.25], ["Sn", "2d", "2/3", "1/3", 0.25], ["Cl", "12i", 0.0079, 0.3633, 0.1339]], "relaxed_in": "r²SCAN+U (U = 1 eV on Np)", "starting_structure": "a calculated one from the Alexandria database"}, "values": {"magnetic_order": "ferromagnetic", "kind_of_order_is_decided_in_this_method": false, "net_moment_μB_per_formula_unit": 4.0, "magnetisation_T": 0.15, "site_moments_μB": {"Np": 3.71}, "with_spin_orbit": {"sizes_of_spin_moments_μB": {"Np": 3.58}, "net_spin_moment_μB_per_formula_unit": 3.88}, "without_it_on_the_same_k_points": {"sizes_of_spin_moments_μB": {"Np": 3.71}, "net_spin_moment_μB_per_formula_unit": 4.0}}, "ground_state": {"method": "r²SCAN+U", "program": "dft", "energy_above_hull_meV_per_atom": 61}, "notes_on_the_results": {"notes": ["The magnetic order is undecided, since the lowest states are too close to rank with confidence. One of them has opposed spins and no net moment, and the values are for another. The spins lie 7.4 Å or more apart and hardly couple, so they would be paramagnetic at all but the lowest temperatures.", "This is the lowest state found from six collinear starts. With the full k-points, and relaxed only where that promised a gain, the best other state, in which the share of Np–Np pairs that are opposed is none at 7.40 Å and all at 7.72 Å, lies within 0.1 meV per Np of it.", "The electrons with a U may settle in several states, and this is the lowest that a search found in this cell."]}}